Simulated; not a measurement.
{"formula": "La2Ni2GeSi", "space_group": "P-6m2", "property": "Bader charges", "method": {"name": "r²SCAN, with Bader's analysis of the density", "program": "our DFT code", "known_error": "In our tests on over 100 crystals, our DFT code's and VASP's mean charges of an element differed by 0.01 e in the median, and by about 0.3 e at most, in perchlorates, where our DFT code's match a calculation with all the electrons."}, "notes": ["Sites are numbered by element in the order of the structure's list, and are given only where an element's atoms differ by 0.05 e or more.", "A Bader charge is not an oxidation state: in a salt it's usually smaller, and in an alloy it also counts how the atoms share the space.", "Our own script averages the atoms' charges, and gives any maximum of the density on a bond between two like atoms of a non-metal or metalloid to those atoms.", "Electrons between the atoms, as in an electride, count as an atom's unless the density has a maximum there."], "values": {"mean_charges_e": {"La": 1.51, "Ni": -0.68, "Ge": -0.87, "Si": -0.79}, "charges_of_unlike_sites_e": {"Ni1": -0.75, "Ni2": -0.6}, "mean_basin_volumes_Å3": {"La": 22.3, "Ni": 18.0, "Ge": 22.9, "Si": 22.0}}, "structure": {"cell": {"a": 4.085, "c": 8.692}, "sites": [["La", "2g", 0, 0, 0.2475], ["Ni", "1c", "1/3", "2/3", 0], ["Ni", "1f", "2/3", "1/3", 0.5], ["Ge", "1d", "1/3", "2/3", 0.5], ["Si", "1e", "2/3", "1/3", 0]], "relaxed_in": "r²SCAN", "starting_structure": "a calculated one from the Open Quantum Materials Database"}, "ground_state": {"method": "r²SCAN", "program": "our DFT code", "energy_above_hull_meV_per_atom": 46, "magnetic_order": "none"}, "run_times": {"this_property": ["Our DFT code, r²SCAN single point with Bader charges (6 atoms, 864 k-points): 29 s on 4 vCPUs (AMD EPYC)."]}}